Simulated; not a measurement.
{"formula": "Li7Nb8O24", "space_group": "P1", "property": "band gap", "method": {"name": "HSE06, without phonons or spin–orbit coupling", "program": "dft", "known_error": "We have no test on such magnets, and in our tests on 44 magnetic insulators of 3d metals HSE06 missed the measured gap by 0.7 eV on average."}, "notes": ["Whether the gap is direct is left open, since the calculated cell is nearly 8 copies of a smaller one, whose bands it folds together.", "The remaining notes are on the crystal's structure and ground state.", "r²SCAN can choose the wrong magnetic order, or give one to a crystal that really has none."], "caution": "The crystal's structure or ground state is in some doubt; see the notes after the results.", "values": {"band_gap_eV": 2.34, "gap_type": null, "least_direct_gap_eV": null, "sizes_of_the_largest_moments_within_atomic_spheres_μB": {"O": 0.77}}, "structure": {"cell": {"a": 7.524, "b": 9.14, "c": 13.611, "alpha": 90.1, "beta": 75.2, "gamma": 70.89}, "sites": [["Li", "1a", 0, 0, 0], ["Li", "1a", -0.0001, 0.5015, 0.4993], ["Li", "1a", 0.1276, 0.1263, 0.6286], ["Li", "1a", 0.1251, 0.6292, 0.1229], ["Li", "1a", 0.2466, 0.2593, 0.2531], ["Li", "1a", 0.2623, 0.7518, 0.7479], ["Li", "1a", 0.3673, 0.8811, 0.377], ["Li", "1a", 0.3796, 0.3793, 0.8738], ["Li", "1a", 0.4938, 0.0098, -0.0038], ["Li", "1a", 0.4925, 0.5184, 0.502], ["Li", "1a", 0.6269, 0.6227, 0.124], ["Li", "1a", 0.6116, 0.1341, 0.6318], ["Li", "1a", 0.8818, 0.3743, 0.876], ["Li", "1a", 0.8867, 0.878, 0.3785], ["Nb", "1a", 0.0046, 0.8464, 0.5741], ["Nb", "1a", 0.0076, 0.3505, 0.0737], ["Nb", "1a", 0.1353, 0.9804, 0.1966], ["Nb", "1a", 0.1344, 0.4837, 0.6989], ["Nb", "1a", 0.259, 0.1044, 0.821], ["Nb", "1a", 0.2602, 0.6051, 0.3203], ["Nb", "1a", 0.3752, 0.7324, 0.9485], ["Nb", "1a", 0.3729, 0.2353, 0.4558], ["Nb", "1a", 0.5065, 0.3577, 0.0699], ["Nb", "1a", 0.5077, 0.8552, 0.5717], ["Nb", "1a", 0.6429, 0.483, 0.696], ["Nb", "1a", 0.6274, 1.0112, 0.2071], ["Nb", "1a", 0.7582, 0.11, 0.8199], ["Nb", "1a", 0.7558, 0.6201, 0.3174], ["Nb", "1a", 0.8678, 0.2491, 0.4304], ["Nb", "1a", 0.8848, 0.7272, 0.9382], ["O", "1a", 0.0105, 0.6486, 0.6039], ["O", "1a", 0.0363, 0.6748, 0.803], ["O", "1a", 0.0537, 0.205, 0.964], ["O", "1a", 0.0765, 0.2206, 0.1721], ["O", "1a", 0.0816, 0.7471, 0.9988], ["O", "1a", 0.1122, 0.2757, 0.4042], ["O", "1a", 0.1294, 0.7828, 0.2337], ["O", "1a", 0.1414, 0.8034, 0.4328], ["O", "1a", 0.1777, 0.3294, 0.5881], ["O", "1a", 0.1963, 0.3448, 0.7964], ["O", "1a", 0.21, 0.8648, 0.6231], ["O", "1a", 0.2409, 0.3986, 0.0294], ["O", "1a", 0.2554, 0.908, 0.8588], ["O", "1a", 0.2667, 0.9303, 0.0576], ["O", "1a", 0.3027, 0.4547, 0.2145], ["O", "1a", 0.3154, 0.4721, 0.4226], ["O", "1a", 0.341, 0.9889, 0.2471], ["O", "1a", 0.3703, 0.5186, 0.6524], ["O", "1a", 0.3719, 0.0359, 0.4841], ["O", "1a", 0.3926, 0.0515, 0.6811], ["O", "1a", 0.4313, 0.5867, 0.839], ["O", "1a", 0.4313, 0.5964, 0.0491], ["O", "1a", 0.4641, 0.1166, 0.8719], ["O", "1a", 0.4914, 0.6517, 0.278], ["O", "1a", 0.5069, 0.1804, 0.3102], ["O", "1a", 0.5089, 0.1541, 0.1071], ["O", "1a", 0.5478, 0.7137, 0.4604], ["O", "1a", 0.5578, 0.7164, 0.6678], ["O", "1a", 0.5904, 0.2369, 0.4998], ["O", "1a", 0.6092, 0.7824, 0.9245], ["O", "1a", 0.622, 0.29, 0.7359], ["O", "1a", 0.6432, 0.3025, 0.931], ["O", "1a", 0.6873, 0.8239, 0.0937], ["O", "1a", 0.694, 0.8507, 0.2954], ["O", "1a", 0.7117, 0.3768, 0.1145], ["O", "1a", 0.7428, 0.8983, 0.5288], ["O", "1a", 0.7448, 0.4207, 0.3631], ["O", "1a", 0.7743, 0.4232, 0.5575], ["O", "1a", 0.8056, 0.9805, 0.7012], ["O", "1a", 0.8178, 0.9716, 0.9174], ["O", "1a", 0.8447, 0.4831, 0.7504], ["O", "1a", 0.8727, 0.0206, 0.1511], ["O", "1a", 0.8875, 0.5331, 0.9783], ["O", "1a", 0.8936, 0.5542, 0.1806], ["O", "1a", 0.9303, 0.0772, 0.3394], ["O", "1a", 0.9586, 0.098, 0.5412], ["O", "1a", 0.961, 0.6185, 0.3721], ["O", "1a", 0.9943, 0.1523, 0.7807]], "relaxed_in": "r²SCAN", "starting_structure": "a calculated one from the Materials Project"}, "ground_state": {"method": "r²SCAN", "program": "dft", "energy_above_hull_meV_per_atom": 41, "band_gap_eV": 1.08, "magnetic_order": "ferromagnetic", "kind_of_order_is_decided_in_this_method": false}, "notes_on_the_results": {"notes": ["The remaining notes are on the crystal's structure and ground state.", "The magnetic order is undecided, since the lowest states are too close to rank with confidence."]}, "run_times": {"this_property": ["HSE06 single point with band energies (78 atoms, 6 k-points, bands at 6 k-points, spin-polarised): 2.8 min on 32 vCPUs (AMD EPYC)."]}}